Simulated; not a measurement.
{"formula": "Zr0.625Ce0.375O2", "space_group": "P4_2/nmc", "property": "random alloy", "of": {"alloy": "Zr1-xCexO2", "x": 0.375}, "method": {"name": "r²SCAN on a special quasirandom cell of 120 atoms, at 0 K and without the entropy of mixing; the gap is HSE06's without spin–orbit coupling, self-consistent on one k-point, plus what a dense mesh adds in the end members, and with degenerate band edges averaged", "program": "The DFT code, and icet 4.0 for the arrangement", "known_error": "In our three tests on gaps that end in an empty f level, HSE06 without spin–orbit coupling lay 0 to 1.1 eV above the measured optical gap."}, "notes": ["Those differ slightly, which adds to the error of any difference between the runs, and can by itself fail a check.", "The distances are means over each shared site's 8 nearest atoms.", "The formation energy is relative to ω-Zr (lower in r²SCAN than its usual form), fcc Ce and O₂ molecules.", "Coordinates of k are in the reciprocal axes of the conventional cell."], "structure": {"origin_choice": 2, "cell": {"a": 3.701, "c": 5.304}, "sites": [[{"Zr": 0.625, "Ce": 0.375}, "2a", 0.75, 0.25, 0.75], ["O", "4d", 0.25, 0.25, 0.0395]], "relaxed_in": "r²SCAN", "starting_structure": "one between the relaxed ZrO2 and CeO2, both begun in the structure of ZrO2, which is a measured one from the Crystallography Open Database"}, "values": {"band_gap_eV": 3.72, "band_gap_with_spin_orbit_eV": 3.59, "gap_type": null, "bowing_at_this_x_eV": null, "end_members_gaps_in_this_structure_eV": {"ZrO2": 5.21}, "mixing_energy_meV_per_atom": 54.8, "interaction_parameter_eV_per_shared_site": 0.702, "formation_energy_eV_per_atom": -3.678, "density_g_per_cm3": 6.47, "volume_Å3_per_atom": 12.11, "volume_above_vegards_law_percent": -2.4, "mean_nearest_neighbour_distances_Å": {"Zr–O": 2.25, "Ce–O": 2.34}}, "ground_state": {"method": "r²SCAN", "program": "dft", "energy_above_hull_meV_per_atom": 55}, "notes_on_the_results": {"notes": ["The valence top has only 27% of its weight at zone-boundary point k = (0.5, 0, 0) and the conduction bottom has only 24% of its weight at zone-boundary point k = (0.5, 0, 0), unlike an end member's, so the gap counts as neither direct nor indirect. It may be narrower in a larger cell.", "The gap with spin–orbit coupling is HSE06's, less the 0.13 eV that the coupling takes from r²SCAN's gap in this cell.", "The bowing has no value, since the end members' structures differ too much. Taken as they stand, the gaps would give 4.46 eV.", "That figure is of the gap at zone-boundary point k = (0.5, 0, 0), which is 5.29 eV in ZrO2 and 3.89 in CeO2.", "In the form that it relaxes to, CeO2 has a gap of 3.52 eV.", "CeO2 relaxes far from this structure, into space group Fm-3m, and the mixing energy and Vegard's law are taken from that form.", "The structure is the supercell's average, in ZrO2's symmetry, and the atoms lie up to 0.33 Å from its sites. A learned potential took the relaxation's first steps, and DFT finished it.", "Another structure of this formula, one from the Materials Project in space group C222, lies 9 meV per atom below the crystal. That structure has a formation energy of −3.687 eV per atom and 12.2 Å³ per atom, and is listed with 24 atoms in its primitive cell. On its own mesh of k-points, that structure's gap is 2.1 eV in r²SCAN."]}, "run_times": {"this_property": ["r²SCAN single point, 3 runs (12 atoms): from 8 s (80 k-points) to 20 s (280 k-points) on 4 vCPUs, summing to 39 s.", "r²SCAN relaxation (12 atoms, 72 k-points, 5 steps): 11 s on 4 vCPUs (Intel Xeon).", "r²SCAN single point with band energies (12 atoms, 72 k-points, bands at 148 k-points): 6 s on 16 vCPUs (Intel Xeon).", "r²SCAN single point with band energies, 2 runs (12 atoms, 72 k-points): 5 s (bands at 31 k-points) and 10 s (bands at 10 k-points) on 4 vCPUs (Intel Xeon).", "The learned potential PET-MAD, first guess at the structure, which DFT may not use (12 atoms): 12 s on 4 vCPUs (AMD EPYC).", "r²SCAN single point, 2 runs (12 atoms, spin-polarised): 31 s (54 k-points) and 35 s (48 k-points) on 4 vCPUs (AMD EPYC).", "r²SCAN relaxation, 3 runs (12 atoms): from 8 s (36 k-points, 2 steps) to 22 s (36 k-points, 9 steps) on 4 vCPUs (AMD EPYC), summing to 51 s.", "r²SCAN relaxation (120 atoms, 2×2×2 k-mesh, 8 steps): 2.7 min on 16 vCPUs (AMD EPYC).", "r²SCAN single point, 3 runs: from 5 s (3 atoms, 1,024 k-points) to 11 s (12 atoms, 80 k-points) on 4 vCPUs (AMD EPYC), summing to 23 s.", "r²SCAN single point with band energies, 4 runs: from 4 s (3 atoms, 6×6×6 k-mesh, bands at 69 k-points) to 6 s (12 atoms, 10 k-points, bands at 7 k-points) on 4 vCPUs (AMD EPYC), summing to 19 s.", "r²SCAN single point with band energies (120 atoms, 1 k-point, bands at 4 k-points): 29 s on 16 vCPUs (AMD EPYC).", "The learned potential PET-MAD, relaxations of the shaken end members, with the choice of their supercell (120 atoms): 98 s on 4 vCPUs (AMD EPYC).", "HSE06 single point with band energies, 2 runs (12 atoms, bands at 7 k-points): 12 s (40 k-points) and 14 s (10 k-points) on 16 vCPUs (AMD EPYC).", "HSE06 single point with band energies, 2 runs (12 atoms): 69 s (10 k-points, bands at 7 k-points) and 71 s (54 k-points, bands at 6 k-points) on 16 vCPUs (AMD EPYC).", "icet and the learned potential PET-MAD, search for a special quasirandom structure, and its relaxation to start DFT from (120 atoms): 1.9 min on 4 vCPUs (Intel Xeon).", "r²SCAN+SOC single point with band energies, 2 runs (12 atoms, 10 k-points, bands at 7 k-points): 11 to 13 s each on 4 vCPUs (AMD EPYC).", "r²SCAN+SOC single point with band energies (120 atoms, 1 k-point, bands at 1 k-point): 51 s on 16 vCPUs (Intel Xeon).", "HSE06 single point with unfolded bands (120 atoms, 1 k-point, bands at 4 k-points): 42 min on 16 vCPUs (AMD EPYC).", "Together these used 14 vCPU-hours.", "Its runs, timed or not, include those on its pure end members."]}}